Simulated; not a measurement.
{"formula": "Sm2Co5Ga2", "space_group": "R-3m", "property": "electric field gradients and quadrupole couplings", "method": {"name": "r²SCAN", "program": "our DFT code", "known_error": "In our tests on 74 crystals, none a known magnet or with a U, 83 quadrupole couplings lay typically 10% from the measured ones, but small ones can be far off, and in four salts with nearly degenerate d orbitals Fe's Mössbauer splittings were mostly 1.6 to 3 times too large."}, "notes": ["The gradients are for atoms at rest. Vzz is the tensor's principal value of largest size. A coupling is the size of eQVzz/h, for the isotope's tabulated quadrupole moment Q (Stone, IAEA, INDC(NDS)-0833, 2021). A site's number counts its element's sites in the structure's order.", "The gradients are those of the magnetic state, whose order, uneven filling of the orbitals or slight distortion can give a site a gradient or an asymmetry that the structure's symmetry forbids. Where it makes a site's atoms differ, the largest is given. An NQR line leaves out the hyperfine field of that order, which would split it.", "In our tests on five metals of lanthanides with 4f in the core, each relaxed in both codes, our DFT code's and VASP's gradients at atoms other than the lanthanide and Pt differed by up to a quarter, and small ones and their asymmetries by more.", "Any hyperfine field from the 4f moments of Sm is left out.", "The remaining notes are on the crystal's structure and ground state.", "Sm is calculated as trivalent, with its 4f electrons held in the core, so their moment and levels are left out. Its PAW file is pslibrary's, regenerated with an added f projector that was set by agreement with VASP.", "r²SCAN puts the magnetic metals Cr, Fe and Co too low in energy beside many of their compounds, so one that has been made can seem unstable, most of all where that element is among its competing phases.", "r²SCAN can give a metal moments that are too large, or that the real one lacks, and can choose the wrong order."], "caution": "Some of these results are doubtful; see the notes after them.", "values": {"sites": {"Sm1": {"Vzz_1e21_V_per_m2": null}, "Sm2": {"Vzz_1e21_V_per_m2": null}, "Co1": {"Vzz_1e21_V_per_m2": -0.04, "asymmetry": 0.0, "isotope": "59Co", "quadrupole_coupling_size_MHz": 0.427, "highest_NQR_line_MHz": 0.092}, "Co2": {"Vzz_1e21_V_per_m2": 4.3, "asymmetry": 0.67, "isotope": "59Co", "quadrupole_coupling_size_MHz": 43.7, "highest_NQR_line_MHz": 8.92}, "Co3": {"Vzz_1e21_V_per_m2": -3.88, "asymmetry": 0.04, "isotope": "59Co", "quadrupole_coupling_size_MHz": 39.4, "highest_NQR_line_MHz": 8.43}, "Ga1": {"Vzz_1e21_V_per_m2": -8.2, "asymmetry": 0.0, "Vzz_axis": "along c", "isotope": "69Ga", "quadrupole_coupling_size_MHz": 33.9, "highest_NQR_line_MHz": 17.0}, "Ga2": {"Vzz_1e21_V_per_m2": -6.48, "asymmetry": 0.0, "Vzz_axis": "along c", "isotope": "69Ga", "quadrupole_coupling_size_MHz": 26.8, "highest_NQR_line_MHz": 13.4}}}, "structure": {"cell": {"a": 5.216, "c": 35.231}, "sites": [["Sm", "6c", 0, 0, 0.3526], ["Sm", "6c", 0, 0, 0.4505], ["Co", "3a", 0, 0, 0], ["Co", "9d", 0.5, 0, 0.5], ["Co", "18h", 0.1645, 0.8355, 0.9443], ["Ga", "6c", 0, 0, 0.1119], ["Ga", "6c", 0, 0, 0.2231]], "relaxed_in": "r²SCAN", "starting_structure": "a calculated one from the Materials Project"}, "ground_state": {"method": "r²SCAN", "program": "our DFT code", "energy_above_hull_meV_per_atom": 105, "magnetic_order_without_4f_moments": "ferrimagnetic"}, "notes_on_the_results": {"notes": ["In 10²¹ V/m², Vzz comes out as +1.25 (asymmetry 0.00) at Sm1 and +5.86 (asymmetry 0.00) at Sm2. That isn't given as a value, since the 4f electrons are frozen as a round shell, which leaves out their own gradient.", "By Löwdin's projections, Ga1's p orbital along the axis of Vzz holds 0.98 electrons, and the two across it 0.79 each on average; Ga2's p orbital along the axis of Vzz holds 0.98 electrons, and the two across it 0.82 each on average. These counts move charge from anions to cations, so they compare only between sites with like neighbours, and to about 0.03 electron. In our tests an imbalance of under 0.2 electron followed the gradient poorly.", "At Co1, Co2 and Co3, a coarser mesh of k-points may change the gradient by up to a quarter, or by 0.04 × 10²¹ V/m² where it is small."]}, "run_times": {"this_property": ["Our DFT code, r²SCAN single point with electric field gradients, 2 runs (18 atoms, spin-polarised): 70 s (392 k-points) and 99 s (784 k-points) on 16 vCPUs (AMD EPYC).", "Our DFT code, r²SCAN single point (18 atoms, 392 k-points, spin-polarised): 85 s on 16 vCPUs (AMD EPYC).", "Together these used 68 vCPU-minutes."]}}